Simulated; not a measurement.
{"formula": "K6Pd3Br4Cl8", "space_group": "Amm2", "property": "spin–orbit splittings at the band edges", "method": {"name": "r²SCAN with spin–orbit coupling", "program": "dft", "known_error": "In our tests on 11 semiconductors with no atom heavier than tellurium, r²SCAN's split-off energies were typically 5% under the measured ones (in Carrier and Wei, arXiv:cond-mat/0403409), while its gaps are usually too narrow, and its spin splittings have had only one test against measurement (Sakano et al., arXiv:1205.3005)."}, "notes": ["The bands, and so the gap, were made self-consistent with spin–orbit coupling, with no atom moved.", "Coordinates of k are in the reciprocal axes of the conventional cell.", "The remaining notes are on the crystal's structure and ground state.", "In our tests on compounds of Rh, Ir, Pd, Pt or Au with oxygen or a halogen, the gap in r²SCAN+rVV10 was typically 30 to 50% narrower than HSE06's, which may itself be too wide."], "structure": {"cell": {"a": 4.079, "b": 31.262, "c": 9.664}, "sites": [["K", "4d", 0, 0.084, 0.001], ["K", "4d", 0, 0.0862, 0.5], ["K", "4d", 0, 0.2452, 0.4931], ["Pd", "2b", 0.5, 0, 0.2514], ["Pd", "4e", 0.5, 0.1675, 0.7482], ["Br", "2b", 0.5, 0, -0.003], ["Br", "2b", 0.5, 0, 0.5051], ["Br", "4e", 0.5, 0.1686, 1.0006], ["Cl", "4e", 0.5, 0.0742, 0.2512], ["Cl", "4e", 0.5, 0.0935, 0.7508], ["Cl", "4e", 0.5, 0.1663, 0.5065], ["Cl", "4e", 0.5, 0.2415, 0.745]], "relaxed_in": "r²SCAN+rVV10", "starting_structure": "a calculated one from the Materials Project"}, "values": {"r²SCAN_gap_without_the_coupling_eV": 1.39, "r²SCAN_gap_with_the_coupling_eV": 1.35, "valence_top_at": "zone-boundary point k = (0, 1, 0)", "conduction_bottom_at": "zone-boundary point k = (0, 1, 0)", "valence_spin_splitting_meV": 0, "valence_spin_splitting_coefficient_α_eV_Å": "under 0.05", "conduction_spin_splitting_meV": 0, "conduction_spin_splitting_coefficient_α_eV_Å": "under 0.05"}, "ground_state": {"method": "r²SCAN+rVV10", "program": "dft", "energy_above_hull_meV_per_atom": 1, "magnetic_order": "none"}, "notes_on_the_results": {"notes": ["Without the coupling, neither edge is a threefold level that lies clear of the other bands, so no split-off energy is given.", "Spins at the valence edge: the band's two branches lie within 1 meV of each other. Near the zone-boundary point k = (0, 1, 0) they have no splitting that is linear in k, or one with a coefficient under 0.05 eV Å. The fit gives about 0.006, which is too small to be resolved here.", "Spins at the conduction edge: the band's two branches lie within 1 meV of each other. Near the zone-boundary point k = (0, 1, 0) they have no splitting that is linear in k, or one with a coefficient under 0.05 eV Å."]}, "run_times": {"this_property": ["r²SCAN single point (21 atoms, 18 k-points): 12 s on 4 vCPUs (AMD EPYC).", "r²SCAN single point (21 atoms, 64 k-points): 13 s on 16 vCPUs (AMD EPYC).", "r²SCAN single point with band energies, 2 runs (21 atoms, 18 k-points): 23 s (bands at 4 k-points) and 64 s (bands at 36 k-points) on 4 vCPUs (Intel Xeon).", "r²SCAN+SOC single point with band energies (21 atoms, 18 k-points, with a search for the band edges over many further k-points): 2.7 min on 16 vCPUs (Intel Xeon).", "Together these used 53 vCPU-minutes."]}}